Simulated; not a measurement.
{"formula": "Ho2Si4CN6", "space_group": "P2_1/c", "property": "point defect", "of": {"defect": "Al on Si's site", "site": ["Si", "4e", 0.1786, 0.2269, 0.6589]}, "method": {"name": "DD-RSH-CAM supercell at one k-point, with the atoms held where r²SCAN left them after a search in PBEsol, and corrected for its size", "program": "VASP 6.6.1, with our DFT code for the band gap and the permittivities, and pydefect 0.10.1 for the correction", "known_error": "Four deep acceptors' levels were 0.4 to 1.2 eV deeper than measured."}, "notes": ["This Al has no valence electron left to give once the defect's charge is −1, so at +1 the further holes are on the host's atoms. Only the nearest neighbours are listed, so longer bonds may be left out.", "The remaining notes are on the crystal's structure and ground state.", "Ho is calculated as trivalent, with its 4f electrons held in the core, so their moment and levels are left out. Its PAW file is pslibrary's, regenerated with an added f projector that was set by agreement with VASP.", "The gap in r²SCAN is usually too narrow, but the 4f levels that are left out, above all Pr's and Tb's, can really lie inside a wide gap, and make the real one narrower still."], "caution": "Some of these results are doubtful; see the notes after them.", "values": {"host_band_gap_eV": 5.0, "stable_charges": [1, 0, -1], "further_charges_may_be_stable": true, "transition_levels": [{"charges": "+1/0", "above_valence_band_eV": 0.23, "below_conduction_band_eV": 4.78}, {"charges": "0/-1", "above_valence_band_eV": 0.74, "below_conduction_band_eV": 4.27}]}, "structure": {"cell": {"a": 5.901, "b": 9.9, "c": 11.839, "beta": 119.6}, "sites": [["Ho", "4e", 0.1552, 0.0877, 0.4175], ["Ho", "4e", 0.1707, 0.0669, 0.9057], ["Si", "4e", 0.1786, 0.2269, 0.6589], ["Si", "4e", 0.2974, 0.7046, 0.8234], ["Si", "4e", 0.3354, 0.7124, 0.5792], ["Si", "4e", 0.4957, 0.521, 0.2502], ["C", "4e", 0.475, 0.7089, 0.247], ["N", "4e", 0.0056, 0.2099, 0.0014], ["N", "4e", 0.021, 0.2388, 0.2466], ["N", "4e", 0.2023, 0.0532, 0.6362], ["N", "4e", 0.2561, 0.5348, 0.7769], ["N", "4e", 0.4409, 0.5445, 0.6009], ["N", "4e", 0.4598, 0.7126, 0.9902]], "relaxed_in": "r²SCAN", "starting_structure": "a calculated one from the Materials Project"}, "ground_state": {"method": "r²SCAN", "program": "our DFT code", "energy_above_hull_meV_per_atom": 0, "magnetic_order_without_4f_moments": "none"}, "notes_on_the_results": {"notes": ["Charges from +1 to −1 were calculated, in a supercell of 104 atoms whose images lie 11.5 Å apart. There, at one mean-value k-point, away from Γ, VASP relaxed eleven defect structures with PBEsol, and then, with r²SCAN, the best at each charge that the defect held. A relaxation stops, often at its first step in the second functional, once it is predicted to gain under 4 meV more in the first or 8 meV in the second, and that gain is counted. One that runs out of steps may have up to 50 meV left. The size correction (after Kumagai and Oba) uses a static permittivity of 14.0 to 18.9 by axis. Of three sites it is on the one that is lowest at a charge of −1, by 0.21 and 0.28 eV in PBEsol. Its other charges were started only there, and on another site its levels may differ. Of the four sites that Si has, only three were calculated.", "VASP then ran DD-RSH-CAM on three of the defect's structures and on the perfect cell, with the atoms held. Those are the states that were stable in r²SCAN or might become so, and the hybrid hasn't tested any other charge. The valence-band top is the perfect cell's highest level, moved by r²SCAN's step from its k-point to the true top, and the gap of 5.0 eV is DD-RSH-CAM's by our DFT code. The 4f electrons of Ho are held in the core, so any band edge, level or trapping that they would bring is left out. DD-RSH-CAM's share of exact exchange falls from 100% at short range to 19% at long range, which is the inverse of the crystal's electronic permittivity, and is half way between at 0.3 Å.", "As the Fermi level rises through the gap, the defect's charge goes from +1 to 0, then −1. (+1/0) lies 0.23 eV above the valence-band top and 4.78 eV below the conduction-band bottom. (0/−1) lies 0.74 eV above the valence-band top and 4.27 eV below the conduction-band bottom.", "Counting from the valence-band top, the study from r²SCAN's energies, in HSE06's gap of 4.4 eV, has (0/−1) at 0.55 eV. That puts (0/−1) 3.87 eV below HSE06's conduction-band bottom. That study's energy at a charge of 0 isn't plain r²SCAN's, whose self-interaction tends to spread a carrier. The trapped hole's energy is taken from its orbital, as calculated in the same structure without that carrier.", "At a charge of −1, it has 3 N at 1.84 to 1.88 Å and 1 C at 2.01 Å, where Si had 3 N at 1.74 Å and 1 C at 1.89 Å. At a charge of 0, with one unpaired electron and 54% of the atoms' spin on one C and one N, it has 3 N at 1.82 to 1.86 Å and 1 C at 2.09 Å, where Si had 3 N at 1.74 Å and 1 C at 1.89 Å. At a charge of +1, it has 3 N at 1.80 to 1.89 Å and 1 C at 1.93 Å, where Si had 3 N at 1.74 Å and 1 C at 1.89 Å, and 2 N atoms have moved 0.7 to 0.9 Å off their sites, and two N have formed a bond of 1.62 Å.", "With self-interaction taken out, the study in r²SCAN traps a hole 0.55 eV from the valence-band top, at a charge of 0. Methods can differ by half an eV or more on such a carrier, even on one structure.", "No starting structure put a second hole into the first one's distortion, so a state with two may lie lower than any here, which would deepen its level or add one."]}, "run_times": {"this_property": ["Our DFT code, r²SCAN DFPT permittivity and Born charges with their ground state (52 atoms, 16 k-points, 72-point k-mesh for the field's response in a reduced basis): 18 min on 16 vCPUs (Intel Xeon).", "Our DFT code, RPA@r²SCAN dielectric matrix at one q-point with its ground state (52 atoms, 2 k-points, 2,509 empty bands, 100 eV screening cutoff): 4.0 min on 16 vCPUs (Intel Xeon).", "Our DFT code, DD-RSH-CAM single point (52 atoms, 8 k-points): 6.8 min on 16 vCPUs (Intel Xeon).", "Our DFT code, DD-RSH-CAM's screened stand-in single point with band energies (52 atoms, 8 k-points, bands at 2 k-points): 5.9 min on 16 vCPUs (Intel Xeon).", "Our DFT code, r²SCAN single point (52 atoms, 16 k-points): 12 s on 16 vCPUs (Intel Xeon).", "Our DFT code, HSE06 single point with band energies (52 atoms, 8 k-points, bands at 2 k-points): 5.1 min on 16 vCPUs (Intel Xeon).", "Our DFT code, r²SCAN single point with band energies (52 atoms, 45 k-points, bands at 4 k-points): 22 s on 16 vCPUs (Intel Xeon).", "Our DFT code, r²SCAN DFPT Γ-point phonons, permittivity and Born charges with their ground state (52 atoms, 16 k-points, 72-point k-mesh for the field's response in a reduced basis): 91 min on 16 vCPUs (Intel Xeon).", "pydefect, finite-size charge corrections, 18 runs: 2 to 5 s each on 4 vCPUs (AMD EPYC), summing to 48 s.", "Its runs, timed or not, include those on the perfect crystal, and the semilocal search for the defect's structures."]}}